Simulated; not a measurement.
{"formula": "Fr2Li3At5", "space_group": "C2/m", "property": "electric field gradients and quadrupole couplings", "method": {"name": "r²SCAN+rVV10", "program": "dft", "known_error": "In our tests on 74 crystals, 83 quadrupole couplings of various elements lay typically 10% from the measured ones, and within 25% four times in five, though small ones can be far off."}, "notes": ["The gradients are for atoms at rest. Vzz is the tensor's principal value of largest size. A coupling is the size of eQVzz/h, for the isotope's tabulated quadrupole moment Q (Stone, IAEA, INDC(NDS)-0833, 2021). A site's number counts its element's sites in the structure's order.", "Spin–orbit coupling is left out, which can move the gradients at and beside At. In our tests it moved some heavy elements' by next to nothing, and Bi's in Bi₂Se₃ by over half.", "The remaining notes are on the crystal's structure and ground state.", "Nearly all the compounds of At and Fr from which the hull is built are copies of like elements' compounds, so a missing competing phase is likelier than usual.", "Spin–orbit coupling, left out unless a result names it, is strong in At. In our r²SCAN tests it raised four astatides' formation energies by 0.2 eV per At atom, lowered KAtF₄'s by as much, and narrowed the astatides' gaps by up to 0.9 eV.", "The gap in r²SCAN+rVV10 is typically 20 to 30% too narrow, by our tests.", "With spin–orbit coupling a gap in r²SCAN+rVV10 is usually too narrow, so it needn't be nearer the real one than the gap without."], "caution": "Some of these results are doubtful; see the notes after them.", "structure": {"cell": {"a": 17.363, "b": 4.794, "c": 11.153, "beta": 115.26}, "sites": [["Fr", "4i", 0.1839, 0, 0.724], ["Li", "2a", 0, 0, 0], ["Li", "4i", 0.4504, 0, 0.7102], ["At", "2d", 0, 0.5, 0.5], ["At", "4i", 0.1416, 0, 0.3097], ["At", "4i", 0.3972, 0, 0.0563]], "relaxed_in": "r²SCAN+rVV10", "starting_structure": "a guess, made by putting other elements into another crystal's structure, with its cell estimated from like compounds, by learned potentials and a fit to DFT's volumes"}, "values": {"sites": {"Fr": {"Vzz_1e21_V_per_m2": -7.87, "asymmetry": 0.92}, "Li1": {"Vzz_1e21_V_per_m2": 0.019, "asymmetry": 0.75, "Vzz_axis": "at 76° to its shortest bond (to At)", "isotope": "7Li", "quadrupole_coupling_size_MHz": 0.018, "highest_NQR_line_MHz": 0.01}, "Li2": {"Vzz_1e21_V_per_m2": 0.028, "asymmetry": 0.12, "Vzz_axis": "towards a neighbouring At", "isotope": "7Li", "quadrupole_coupling_size_MHz": 0.027, "highest_NQR_line_MHz": 0.013}, "At1": {"Vzz_1e21_V_per_m2": 23.7, "asymmetry": 0.7}, "At2": {"Vzz_1e21_V_per_m2": -15.4, "asymmetry": 0.6}, "At3": {"Vzz_1e21_V_per_m2": -9.93, "asymmetry": 0.36}}}, "ground_state": {"method": "r²SCAN+rVV10", "program": "dft", "energy_above_hull_meV_per_atom": 7, "magnetic_order": "none"}, "notes_on_the_results": {"notes": ["We haven't compared a gradient at Fr, At1, At2 and At3 with measurement, so the known error doesn't cover it.", "Where the asymmetry is near 1, Vzz's sign and axis say little."]}, "run_times": {"this_property": ["r²SCAN+rVV10 single point with electric field gradients (10 atoms, 108 k-points): 24 s on 16 vCPUs (Intel Xeon)."]}}